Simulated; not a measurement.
{"what": "the Si 2p and O 1s XPS lines at a defect", "defect": "a vacancy of O", "place": "2.6 Å into the amorphous SiO₂ from interface 4, the lower (001) face of Si under SiO₂", "stack": "HfO₂/SiO₂ on Si(001)", "series": ["XPS lines: the O vacancy in a stack of HfO₂/SiO₂ on Si(001), by its depth at interface 4, the lower (001) face of Si under SiO₂"], "model": "The clean cell has 289 atoms and is 10.9 × 10.9 Å in the plane. It repeats 16 Å of Si, 6 Å of amorphous SiO₂, 10 Å of amorphous HfO₂ and 6 Å of amorphous SiO₂, with no vacuum. The cell is a periodic stack of 16 Å of Si(001), at its own r²SCAN lattice in the plane, and 10 Å of amorphous HfO₂, of about 9.5 g/cm³, with 6 Å of amorphous SiO₂ between them on each side. The channel's two faces have 24 Si–O and 4 Si–H bonds, and 2 Si–Si between their own atoms. The film has just enough oxygen to close every shell. The learned potentials NEP89 and PET-MAD melted the film and cooled it over about 160 ps, with restraints that kept the faces' chosen bonds, the layers and a small dipole, and kept it from crystallising. It was chosen from several such quenches for a clean gap and a weak field in the channel, in r²SCAN. r²SCAN made and undid 24 defects in it, to let it settle, and relaxed its atoms and its period. A real interface has many local structures, and this is only one model.", "method": "XPS binding energies by ΔSCF in VASP 6.6.1, with plane waves to 420 eV and PAW potentials, in the screened hybrid HSE06, the meta-GGA r²SCAN and the GGA PBEsol, each self-consistent. A binding energy is the total energy with one core electron taken from one atom, less the ground state's, with the atoms held. The valence electrons relax about the hole. The hole is spherical and has no spin, and the other core electrons are frozen, so there are no multiplets, spin–orbit splittings, satellites or widths. The structures were relaxed beforehand in our DFT code's HSE06. The runs have the one k-point (¼, ¼, ¼). The electron leaves the cell, and the hole's periodic images are removed by this study's own solution of Komsa and Pasquarello's model, with the layers' calculated optical permittivities. That leaves a lone hole at its nearest interface, with the thick layer on each side going on for ever, and with any layer of under 8.5 Å between them as it is. No layer has free carriers. The defect has the lowest form that a search found near its site, from starts that were built by rule or proposed by learned potentials. It's named as it was built, and its bonds show what it became. Only a few of the added and near atoms have a hole. Most near ones were picked for a bond to an added atom or for the largest change of their potential in our DFT code, so they aren't typical. Each charge has the spin that a search for lower electronic states found in our DFT code, and keeps it with the hole. Of the charges that stayed at the defect, those given are up to three that HSE06 has lowest as the Fermi level crosses the gap of Si, with the one at its top, and the neutral one of a bare O vacancy. None under −4 was tried, and those over +4 only for some impurities and added protons. The defect's own images are removed by that model too, with static permittivities, and its cell is lined up with the clean stack at the far atoms. The PAW files are H, Hf_sv_GW, O and Si_GW. VASP's warning from BRMIX comes once, as a charged cell's run starts from neutral atoms' densities, and is harmless there. Where mixing didn't settle, a run went on by direct minimisation, and any error from FEXCP is that first try's.", "known_errors": "Against measurements, this study's HSE06 values (r²SCAN's at metals) were off on average by 0.32 eV (28.4%) in 55 shifts of atoms at interfaces or defects (with the right sign in 50 of the 51 of 0.3 eV or more), 0.33 eV (12.1%) in 16 shifts between layers (with the right sign in 16 of the 16 of 0.3 eV or more) and 0.42 eV (42% of a typical shift of 1 eV) in 38 lines counted from another element's or from a metal's Fermi level. Our marks are 25% with nine right signs in ten for each of the first two groups, and 0.5 eV for the third. By those, the first misses. Without GeO₂'s values, whose miss led us to change Ge's PAW file, the first group was 0.29 eV (26.6%) off, and the first misses. 49 more measured values have no calculated one. A measured peak's assignment to a bonding is itself often inferred, and some were measured on another shell, as Ga's and Ge's 3d. Of the shifts in the first two groups, Si's 36 were 0.20 eV (10.8%) off; O's 12 were 0.50 eV (32.1%) off. As a test of the frozen core, HSE06's shifts between gas molecules were set against all-electron ΔSCF in PySCF: Si 2p was, on average over 5 shifts, 0.26 eV (12%) too large; O 1s was, on average over 15 shifts, 0.02 eV (1%) off. In r²SCAN, a cell of twice the area moved six shifts in three clean stacks by up to 0.04 eV (4% of a shift of 1 eV), and a 4 × 4 mesh of k-points by up to 0.01. A shift between two layers includes this model's interface dipole. Its error can only be judged from the band offsets, which have the functional's own error too. In our DFT code's HSE06 its barrier for holes from Si into amorphous SiO₂, as a mean over its interfaces, is 0.61 eV (14%) under the median of 4 laboratories' measurements. In our DFT code's HSE06 its barrier for holes from amorphous HfO₂ into amorphous SiO₂, as a mean over its interfaces, is 0.54 eV (53%) under the median of 2 laboratories' measurements. Over this study's defects the size checks average 0.02, 0.03 and 0.07 eV at charges 0, ±1 and ±2 (about 9, 3 and 6% of the initial-state changes), though far-reaching forms have none. At ±3 and ±4, where few have one, the correction for the defect's images averages 0.4 eV (25%). No higher charge has one, so those are the least sure. ", "notes": ["With the defect in charge 0, Si243 lies 1.4 Å from its own site in the clean stack; O161 lies 2.2 Å from its own site in the clean stack.", "A hole and its periodic images can pull an empty level under the filled ones, and the lowest state then has electrons in that level, which sudden photoemission need not put there. Where that happened or was likely, or the run didn't settle, the value is instead that of the state which direct minimisation reaches from the ground state's orbitals, with no empty bands, of which VASP warns. That is so in PBEsol for O212 in the clean stack and O142 in the clean stack, and in r²SCAN and PBEsol for O247 in the clean stack.", "No value is given where a run didn't converge or gave no result. That is so in HSE06 for Si243 in charge 0.", "No value is given where the hole pulls an empty level under the filled ones, and draws electrons into it, which sudden photoemission need not do. That is so in r²SCAN and PBEsol for Si243 in charge 0."], "conventions": "A shift is positive where the binding energy is higher, and counts from a layer's mean line in the clean stack: Si 2p from that of the Si and O 1s from that of the amorphous SiO₂ between interfaces 1 and 2. A mean line is that of the layer's regular inner atoms, with their mean initial state and the mean screening of up to three of them. A shift's initial-state part is that of the core's Kohn–Sham level in the ground state, and its final-state part is the rest, which comes from how the hole is screened. Each binding energy is calculated as a difference from the same line in a gas, and put on an absolute scale by the measured Si 2p at 107.3 eV in SiH₄ (as given in Ozaki, arXiv:1607.05544, 2016) and O 1s at 539.9 eV in H₂O (as given in Huang, J. Chem. Theory Comput., 20, 7990, 2024). A shift uses no measured value. The valence edge of Si is its bulk's, at the layer's middle in the clean stack, in each functional's own bands, and a crystal's includes spin–orbit coupling. Its distance from this cell's last filled level is our DFT code's, with r²SCAN's for PBEsol. A measurement from the Fermi level is higher by that level's height over the edge. An IAO charge is an atom's charge in our DFT code's intrinsic atomic orbitals, in HSE06, without the hole. Atoms keep their numbers in the clean stack. A depth counts from the plane that divides two layers, which an interface's own atoms can lie on either side of. Interface 1 is the upper (001) face of Si under SiO₂. Interface 2 is the first interface of SiO₂ with HfO₂. Interface 3 is the second interface of SiO₂ with HfO₂. Interface 4 is the lower (001) face of Si under SiO₂. Added atoms follow the last. A change is an atom's binding energy with the defect, less its own in the clean stack. Places in Å count from the defect's centre, with z across the layers.", "mean_lines_of_the_clean_stack": [{"line": "Si 2p", "layer": "Si", "inner_atoms": 64, "of_which_a_hole_counts_in_the_mean": 1, "shift_eV": "the zero", "Si 2p binding energy from the valence edge of Si, eV": {"HSE06": 99.13, "r²SCAN": 99.28, "PBEsol": 99.59}, "standard_deviation_of_their_initial_state_shifts_in_PBEsol_eV": 0.07, "slope_of_the_layer's_initial_state_shifts_along_z_in_PBEsol_eV_per_nm": 0.03, "part of the line that is screening by the other layers, in the continuum model, eV": 0.02}, {"line": "Si 2p", "layer": "amorphous SiO₂ between interfaces 1 and 2", "inner_atoms": 9, "of_which_a_hole_counts_in_the_mean": 3, "shift_eV": {"HSE06": 3.74, "r²SCAN": 3.83, "PBEsol": 3.45}, "Si 2p binding energy from the valence edge of Si, eV": {"HSE06": 102.87, "r²SCAN": 103.11, "PBEsol": 103.04}, "standard_deviation_of_their_initial_state_shifts_in_PBEsol_eV": 0.21, "slope_of_the_layer's_initial_state_shifts_along_z_in_PBEsol_eV_per_nm": -0.34, "part of the line that is screening by the other layers, in the continuum model, eV": -0.54}, {"line": "O 1s", "layer": "amorphous SiO₂ between interfaces 1 and 2", "inner_atoms": 14, "of_which_a_hole_counts_in_the_mean": 3, "shift_eV": "the zero", "O 1s binding energy from the valence edge of Si, eV": {"HSE06": 531.96, "r²SCAN": 532.28, "PBEsol": 532.44}, "standard_deviation_of_their_initial_state_shifts_in_PBEsol_eV": 0.16, "slope_of_the_layer's_initial_state_shifts_along_z_in_PBEsol_eV_per_nm": -0.34, "part of the line that is screening by the other layers, in the continuum model, eV": -0.54}, {"line": "O 1s", "layer": "amorphous HfO₂", "inner_atoms": 27, "of_which_a_hole_counts_in_the_mean": 3, "shift_eV": {"HSE06": -1.33, "r²SCAN": -1.4, "PBEsol": -1.32}, "O 1s binding energy from the valence edge of Si, eV": {"HSE06": 530.63, "r²SCAN": 530.88, "PBEsol": 531.12}, "standard_deviation_of_their_initial_state_shifts_in_PBEsol_eV": 0.23, "slope_of_the_layer's_initial_state_shifts_along_z_in_PBEsol_eV_per_nm": 0.02, "part of the line that is screening by the other layers, in the continuum model, eV": 0.01}, {"line": "Si 2p", "layer": "amorphous SiO₂ between interfaces 3 and 4", "inner_atoms": 8, "of_which_a_hole_counts_in_the_mean": 3, "shift_eV": {"HSE06": 3.92, "r²SCAN": 4.01, "PBEsol": 3.61}, "Si 2p binding energy from the valence edge of Si, eV": {"HSE06": 103.06, "r²SCAN": 103.29, "PBEsol": 103.2}, "standard_deviation_of_their_initial_state_shifts_in_PBEsol_eV": 0.54, "slope_of_the_layer's_initial_state_shifts_along_z_in_PBEsol_eV_per_nm": -0.11, "part of the line that is screening by the other layers, in the continuum model, eV": -0.56}, {"line": "O 1s", "layer": "amorphous SiO₂ between interfaces 3 and 4", "inner_atoms": 16, "of_which_a_hole_counts_in_the_mean": 3, "shift_eV": {"HSE06": 0.06, "r²SCAN": 0.05, "PBEsol": 0.03}, "O 1s binding energy from the valence edge of Si, eV": {"HSE06": 532.02, "r²SCAN": 532.33, "PBEsol": 532.47}, "standard_deviation_of_their_initial_state_shifts_in_PBEsol_eV": 0.33, "slope_of_the_layer's_initial_state_shifts_along_z_in_PBEsol_eV_per_nm": -0.11, "part of the line that is screening by the other layers, in the continuum model, eV": -0.53}], "the_same_atoms_in_the_clean_stack": [{"atom": "Si243", "place": "2.4 Å into the amorphous SiO₂ from interface 4", "bonds_angstrom": {"O111": 1.619, "O232": 1.628, "O194": 1.639, "O276": 1.666}, "iao_charge": 1.84, "Si 2p shift, eV": {"HSE06": 4.62, "r²SCAN": 4.69, "PBEsol": 4.23}, "parts_of_PBEsol's_shift_eV": {"initial_state": 2.35, "final_state": 1.88}}, {"atom": "Si228", "place": "2.5 Å into the amorphous SiO₂ from interface 4", "bonds_angstrom": {"O112": 1.631, "O152": 1.642, "O209": 1.644, "O194": 1.645}, "iao_charge": 1.82, "Si 2p shift, eV": {"HSE06": 4.35, "r²SCAN": 4.43, "PBEsol": 4.0}, "parts_of_PBEsol's_shift_eV": {"initial_state": 2.1, "final_state": 1.9}}, {"atom": "O161", "place": "2.6 Å into the amorphous SiO₂ from interface 4", "bonds_angstrom": {"Si131": 1.6, "Si185": 1.626}, "bond_angles_degrees": [164], "iao_charge": -0.93, "O 1s shift, eV": {"HSE06": 0.12, "r²SCAN": 0.12, "PBEsol": 0.08}, "parts_of_PBEsol's_shift_eV": {"initial_state": 0.11, "final_state": -0.03}}], "with_the_defect": [{"charge": "0", "net_spin_moment_mu_B": 0, "Fermi levels at which our DFT code's HSE06 has it lowest of the charges that stayed at the defect, in eV over the valence edge of Si where that layer comes nearest, in a gap of 1.13 eV": [0.0, 1.13], "place": "2.5 Å into the amorphous SiO₂ from interface 4", "new_bonds_angstrom": {"Hf126–O267": 2.51, "O161–Si228": 1.61, "Si185–O276": 1.65}, "broken_bonds_angstrom": {"O161–Si185": 3.09, "Si243–O276": 3.31}, "atoms_with_a_hole": [{"atom": "Si243", "which": "2.9 Å from the defect's centre", "place": "2.0 Å into the amorphous SiO₂ from interface 4", "bonds_angstrom": {"O111": 1.648, "O232": 1.677}, "bond_angles_degrees": [101], "iao_charge": 0.96}, {"atom": "Si228", "which": "2.6 Å from the defect's centre", "place": "2.7 Å into the amorphous SiO₂ from interface 4", "bonds_angstrom": {"O161": 1.609, "O209": 1.612, "O152": 1.613, "O112": 1.616}, "iao_charge": 1.83, "Si 2p shift, eV": {"HSE06": 3.96, "r²SCAN": 4.05, "PBEsol": 3.64}, "parts_of_PBEsol's_shift_eV": {"initial_state": 1.67, "final_state": 1.97}, "change_eV": {"HSE06": -0.38, "r²SCAN": -0.38, "PBEsol": -0.36}, "parts_of_PBEsol's_change_eV": {"initial_state": -0.43, "final_state": 0.07}}, {"atom": "O161", "which": "4.0 Å from the defect's centre", "place": "2.3 Å into the amorphous SiO₂ from interface 3", "bonds_angstrom": {"Si131": 1.602, "Si228": 1.609}, "bond_angles_degrees": [135], "iao_charge": -0.94, "O 1s shift, eV": {"HSE06": 0.17, "r²SCAN": 0.14, "PBEsol": 0.12}, "parts_of_PBEsol's_shift_eV": {"initial_state": 0.06, "final_state": 0.06}, "change_eV": {"HSE06": 0.05, "r²SCAN": 0.02, "PBEsol": 0.03}, "parts_of_PBEsol's_change_eV": {"initial_state": -0.04, "final_state": 0.07}}], "near_atoms_angstrom": {"O209": [1.48, 0.33, -1.28], "O232": [-1.5, -1.7, -0.9], "Si228": [2.58, 0.43, -0.1], "O109": [0.61, -0.3, 2.63], "O112": [2.13, 1.19, 1.25], "O111": [-1.06, -2.02, 1.61], "Si243": [-2.28, -1.62, 0.58], "Si181": [1.1, -0.05, -2.8], "O157": [-1.21, 2.66, -0.89], "O267": [0.56, -1.59, -2.74], "Si224": [-0.98, -2.09, -2.34], "O235": [-0.2, 0.82, -3.19], "O152": [3.23, -1.0, 0.27], "Si1": [-0.5, -1.43, 3.04], "Si2": [1.77, 0.81, 2.83], "O113": [-0.65, 3.41, 1.54], "H116": [-3.49, 1.01, 1.75], "O161": [3.73, 1.29, -0.83]}, "PBEsol's initial-state changes of the near atoms' lines, with no hole, eV": {"O209 1s": 0.09, "O232 1s": 0.04, "Si228 2p": -0.43, "O109 1s": -0.06, "O112 1s": 0.07, "O111 1s": -0.16, "Si243 2p": -1.36, "Si181 2p": 0.12, "O157 1s": 0.06, "O267 1s": 0.18, "Si224 2p": 0.07, "O235 1s": 0.09, "O152 1s": -0.05, "Si1 2p": -0.2, "Si2 2p": 0.02, "O113 1s": 0.03}}], "agreement_of_the_functionals_on_the_changes": {"margin": 0.1, "all methods": {"on_each_atom's_sign": {"agree": 1, "disagree": 0, "too_close_to_tell": 1}, "on_each_pair's_order": {"agree": 1, "disagree": 0}}, "r²SCAN against HSE06": {"on_each_atom's_sign": {"agree": 1, "disagree": 0, "too_close_to_tell": 1}, "on_each_pair's_order": {"agree": 1, "disagree": 0}, "mean_difference": -0.015, "mean_absolute_difference_as_percent_of_the_mean_size": 7.0, "mean_absolute_difference_in_changes_between_atoms_as_percent_of_their_mean_size": 7.0}, "PBEsol against HSE06": {"on_each_atom's_sign": {"agree": 1, "disagree": 0, "too_close_to_tell": 1}, "on_each_pair's_order": {"agree": 1, "disagree": 0}, "mean_difference": 0.0, "mean_absolute_difference_as_percent_of_the_mean_size": 9.3, "mean_absolute_difference_in_changes_between_atoms_as_percent_of_their_mean_size": 9.3}}, "median minutes for one hole on 32 CPUs, with each functional starting from the last one's orbitals": {"PBEsol": 8.9, "r²SCAN": 10.1, "HSE06": 66.5}, "run_times": ["single points of the ground state in VASP, in PBEsol, then r²SCAN, then HSE06, 2 runs (288 to 289 atoms): 4,053 to 4,822 s each on 32 vCPUs (AMD EPYC).", "single points with a core hole in VASP, in PBEsol, then r²SCAN, then HSE06, 22 runs (288 to 289 atoms): 3,319 to 36,714 s each on 32 vCPUs (AMD EPYC, Intel Xeon).", "single points with a core hole and no empty bands in VASP, from PBEsol's ground state, in PBEsol, 2 runs (289 atoms): 445 to 463 s each on 32 vCPUs (AMD EPYC).", "single points with a core hole and no empty bands in VASP, from PBEsol's ground state, in PBEsol, then r²SCAN, 2 runs (288 to 289 atoms): 1,082 to 2,526 s each on 32 vCPUs (AMD EPYC).", "single points in VASP, with no result as it passed its time limit: 43,204 s on 32 vCPUs (AMD EPYC)."]}